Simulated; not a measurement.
{"formula": "KMo3O9", "space_group": "C2/m", "property": "an insulator's quasiparticle gap, with spin–orbit coupling", "method": {"name": "G₀W₀ with spin–orbit coupling, starting from the crystal as relaxed in r²SCAN", "program": "dft", "run_in": "G₀W₀ with spin–orbit coupling", "as_run": ["G₀W₀ from r²SCAN, by the DFT code, on the structure that r²SCAN relaxed in the DFT code, with the screening's full dependence on frequency and without phonons. Each band edge is then moved as spin–orbit coupling moves it in r²SCAN."], "by_quantity": ["band gap, least direct gap: G₀W₀ from r²SCAN, plus r²SCAN's shift by spin–orbit coupling"], "in_general": "One step of many-body perturbation theory corrects the band edges, usually r²SCAN's. With elements beyond Ni, each then moves as spin–orbit coupling moves it in r²SCAN. Excitons and phonons are left out. On 23 heavy-atom crystals it missed measured gaps by 0.2 eV on average and 0.9 at worst, mostly too wide. Beyond those, CsF's was 0.8 too narrow. Copper's filled d levels make gaps about 1 eV too narrow, probably partly because our basis is incomplete. The DFT code calculates the quasiparticle levels, and r²SCAN's with and without the coupling. Our own scripts extrapolate the first in plane waves and k-points, interpolate them onto the crystal's denser bands, and add the coupling's effect.", "caveats": ["No parameter was fitted to measurement, but r²SCAN is G₀W₀'s usual start here because it came nearest to measured gaps in tests, which may have included this crystal."]}, "notes": ["G₀W₀ from r²SCAN, by the DFT code, on the structure that r²SCAN relaxed in the DFT code, with the screening's full dependence on frequency and without phonons. Each band edge is then moved as spin–orbit coupling moves it in r²SCAN."], "caution": "Some of these results are doubtful; see the notes after them.", "values": {"band_gap_by_G₀W₀_plus_r²SCAN's_shift_by_spin–orbit_coupling_in_eV": 1.38, "least_direct_gap_by_G₀W₀_plus_r²SCAN's_shift_by_spin–orbit_coupling_in_eV": 1.44, "excess_of_the_least_direct_gap_over_the_band_gap_by_G₀W₀_plus_r²SCAN's_shift_by_spin–orbit_coupling_in_eV": 0.06}, "structure": {"cell": {"a": 14.605, "b": 7.658, "c": 6.397, "beta": 92.57}, "sites": [["K", "4i", 0.1896, 0, 0.8379], ["Mo", "4i", 0.3765, 0, 0.3617], ["Mo", "8j", 0.0602, 0.2402, 0.2663], ["O", "4g", 0, 0.2408, 0], ["O", "4i", 0.0384, 0, 0.2955], ["O", "4i", 0.2755, 0, 0.4841], ["O", "4i", 0.3481, 0, 0.1012], ["O", "4i", 0.461, 0, 0.6951], ["O", "8j", 0.0829, 0.2632, 0.5865], ["O", "8j", 0.17, 0.2373, 0.1988]], "relaxed_in": "r²SCAN", "starting_structure": "a measured one from the Crystallography Open Database"}, "notes_on_the_results": {"notes": ["Band gap in G₀W₀, with spin–orbit coupling: 1.38 eV, indirect, from the zone-boundary point k = (0.5, 0.5, 0) to the zone-boundary point k = (0.5, 0.5, −0.5). The least direct gap is 1.44 eV, at the zone-boundary point k = (0.5, 0.5, 0). Here k is in the reciprocal axes of the conventional cell. Without the coupling the band gap is 1.39 eV. The steps and the error that follow are of that gap.", "In r²SCAN, G₀W₀'s two edge states lie 0.75 eV apart. With bare exact exchange in place of r²SCAN's exchange and correlation they would lie 4.5 eV apart, so screening takes back 3.1 eV. The quasiparticles' weights Z are 0.71 at the top and 0.69 at the bottom.", "Convergence: 18 k-points, with the screening and the empty bands cut off at 100 eV, give an unconverged 1.42 eV. Extrapolating the mesh, from 9 and 18 points, changes that by 0.00 eV. Extrapolating the basis, by runs with harder PAW files and cutoffs of up to 260 eV on a coarser mesh, and by a remainder that is fitted to higher cutoffs in small cells, changes it by −0.03 eV. An edge lies between the mesh's points, where the correction is interpolated. The numerical error is about ±0.08 eV, mostly from carrying the basis's effect from the coarser mesh to the edge states."], "on_the_method": {"caveats": ["An edge lies between the mesh's points, where the correction is interpolated. The numerical error is about ±0.08 eV, mostly from carrying the basis's effect from the coarser mesh to the edge states."], "uncertainty_of_the_calculation": {"band gap": "0.08 eV"}}}, "run_times": {"this_calculation": ["G₀W₀@r²SCAN quasiparticle energies with their ground state, 3 runs (26 atoms): from 22 s (9 k-points, 916 bands, 100 eV screening cutoff) to 87 s (2 k-points, 3,507 bands, 260 eV screening cutoff) on 16 vCPUs (AMD EPYC), summing to 2.2 min.", "G₀W₀@r²SCAN quasiparticle energies with their ground state, 3 runs (26 atoms, 2 k-points): from 14 s (916 bands, 100 eV screening cutoff) to 50 s (1,825 bands, 165 eV screening cutoff) on 4 vCPUs (AMD EPYC), summing to 92 s.", "r²SCAN single point with band energies, 2 runs (26 atoms, 70 k-points): 6 s (bands at 1 k-point) and 11 s (bands at 8 k-points) on 16 vCPUs (AMD EPYC).", "r²SCAN+SOC single point with band energies (26 atoms, 48 k-points, with a search for the band edges over many further k-points): 85 s on 16 vCPUs (Intel Xeon).", "Together these used 69 vCPU-minutes."]}}